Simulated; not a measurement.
{"material": "amorphous Zn₆₁Ga₂₆W₁₃ oxide", "nominal_atomic_percent": {"Ga": 10.88, "O": 58.16, "W": 5.44, "Zn": 25.52}, "how_its_cells_were_made": "The learned potential PET-MAD-S 1.6 cooled 6 melts of about 101 atoms (starting temperature 2800 to 3300 K) at 61 to 72 K/ps, with its pressure corrected to DFT's, to 45% of their starting temperature, and then to 300 K in a few ps. VASP, in r²SCAN+rVV10 without spin, then relaxed each glass's atoms and volume at 0 K. Springs kept the hot anions from pairing. So fast a quench leaves more disorder than a real glass has, and the composition may really crystallise or unmix.", "cell": "Number 4 of 6. One cell's values scatter about the glass's.", "atoms_in_the_cell": {"Ga": 12, "O": 59, "W": 5, "Zn": 26}, "structure": {"method": "A learned potential's quench, last relaxed in r²SCAN+rVV10 by our DFT code.", "cubic_cell_side_angstrom": 10.676, "positions_angstrom": {"Ga": [[9.96, 5.94, 0.9], [7.96, 8.05, 7.56], [3.65, 7.33, 4.05], [4.11, 3.24, 5.02], [6.69, 0.15, 6.92], [6.18, 2.72, 8.86], [9.14, 8.7, 2.76], [3.06, 9.83, 0.49], [7.74, 2.95, 5.92], [1.97, 4.35, 0.34], [5.46, 8.8, 9.31], [2.53, 9.96, 3.75]], "O": [[10.17, 0.65, 9.22], [1.37, 0.92, 4.13], [2.41, 0.04, 2.02], [1.25, 2.26, 7.31], [10.27, 8.25, 9.44], [9.27, 8.0, 4.52], [2.67, 6.1, 3.06], [5.68, 3.81, 1.93], [9.11, 4.35, 0.97], [4.25, 2.1, 3.58], [2.5, 4.05, 4.67], [4.38, 7.31, 8.97], [8.78, 7.31, 1.28], [6.7, 1.98, 7.22], [7.23, 8.7, 2.84], [6.11, 1.83, 10.52], [5.26, 6.26, 3.7], [5.73, 6.83, 1.02], [4.0, 7.32, 5.9], [0.84, 5.81, 10.47], [7.16, 8.04, 9.21], [2.25, 10.45, 9.64], [8.16, 10.38, 0.08], [4.25, 8.98, 3.33], [4.9, 9.65, 0.17], [9.13, 5.92, 9.51], [3.25, 4.76, 7.59], [0.0, 8.99, 1.85], [1.83, 3.14, 9.61], [4.29, 2.47, 8.85], [2.65, 8.12, 0.95], [0.24, 5.98, 2.49], [7.54, 2.63, 4.11], [5.34, 9.91, 7.8], [3.68, 2.03, 0.92], [6.39, 4.5, 9.2], [3.55, 2.23, 6.43], [10.51, 3.45, 3.82], [1.74, 8.37, 4.21], [10.66, 1.48, 0.84], [1.65, 7.34, 8.38], [0.45, 5.77, 5.08], [8.31, 2.49, 9.45], [6.54, 10.53, 5.11], [9.59, 7.18, 7.11], [5.9, 0.59, 2.35], [0.67, 9.94, 6.76], [0.45, 4.98, 7.79], [8.22, 9.86, 7.23], [9.37, 1.86, 6.17], [8.66, 4.46, 6.35], [8.02, 5.39, 3.52], [3.55, 5.26, 0.15], [8.22, 1.95, 1.56], [3.42, 10.43, 5.37], [6.9, 7.46, 6.18], [9.35, 0.02, 3.45], [5.62, 4.15, 5.53], [1.74, 3.72, 2.02]], "W": [[10.56, 6.49, 8.56], [2.87, 3.09, 7.97], [1.11, 4.82, 3.73], [8.96, 1.29, 0.01], [5.34, 2.09, 1.43]], "Zn": [[0.94, 9.41, 8.7], [7.31, 8.72, 4.78], [1.89, 0.78, 6.11], [4.94, 0.3, 4.15], [5.52, 8.75, 1.8], [7.64, 0.83, 3.29], [9.04, 6.01, 5.13], [1.2, 1.34, 9.92], [4.33, 5.68, 1.93], [10.32, 3.49, 6.88], [0.31, 0.15, 2.19], [4.32, 9.13, 6.41], [10.2, 1.5, 4.46], [8.82, 3.65, 2.73], [1.34, 7.66, 2.29], [2.68, 6.98, 10.16], [7.18, 6.63, 2.3], [6.4, 4.34, 3.7], [8.65, 8.52, 10.45], [0.19, 8.59, 5.44], [9.77, 0.37, 7.36], [5.7, 6.09, 5.66], [8.06, 4.39, 10.1], [2.42, 2.02, 2.68], [3.2, 6.67, 7.49], [5.36, 5.88, 10.0]]}}, "density": {"method": "The volume that VASP's r²SCAN+rVV10 gave after the learned potential's quench.", "known_error": "It was 4% from the measured density (root mean square) in 45 oxide glasses and dense films.", "g_per_cm3": 6.0}, "thermal_conductivity": {"method": "Calculated by the harmonic theory of Allen and Feldman, in r²SCAN+rVV10 without spin, by our plane-wave PAW DFT code. That relaxed the cell's atoms again at its volume, to 0.003 eV/Å, and found its force constants by perturbation theory, at 500 eV and Γ. They were interpolated to 4×4×4 wavevectors, with the long-ranged forces of the Born charges. A mode's diffusivity sums its couplings to the others by the heat flux, and we gave that sum's delta function a Gaussian's standard deviation of 0.97 meV, which is four spacings of the lower half of the modes. The modes have Bose–Einstein statistics, and the structure is frozen at every temperature. Anharmonicity, the long free paths of sound waves, any electrons' heat and a film's interfaces are left out.", "known_error": "It usually reads low, and it failed its check on films. For about 55 bulk oxide glasses at room temperature, it gave a median 0.8 of the measured value, and 0.65 to 1.1 for eight in ten. About a quarter of those were measured as diffusivities, which we multiplied by our own heat capacities. For 19 oxide and nitride films the median was 0.8 too, but that range was 0.5 to 1.6, and it predicted the changes between one laboratory's films no better than assuming none. In–Zn and In–Ga–Zn oxides read 0.45 to 0.75, and no oxide of Hf or Zr could be checked. Other temperatures are nearly unchecked, and the cold values can be much lower still, as Si₃N₄'s was at 100 K.", "at_300_k_w_per_m_k": 0.756, "along_x_y_and_z_at_300_k_w_per_m_k": [0.829, 0.724, 0.715], "by_temperature_w_per_m_k": {"100 K": 0.44, "150 K": 0.57, "200 K": 0.656, "250 K": 0.715, "300 K": 0.756, "400 K": 0.806, "500 K": 0.833, "600 K": 0.849}}, "dielectric_response": {"method": "Perturbation theory in r²SCAN+rVV10 by our DFT code, on a shifted 2×2×2 mesh, with the ions' part from the harmonic modes at Γ. One soft mode can dominate that part in a cell.", "known_error": "These weren't themselves checked against measurements. In 356 oxide cells both constants were a median 2% above those of a method in VASP, whose static constant erred by about 25% against measured oxides. That one was 1.6 to 1.8 times too high for five of nine films with much La or Zr, and only 0.4 to 0.6 of the four highest measured constants, those of Nb₂O₅, SrTa₂O₆, LaLuO₃ and a bismuth borate.", "electronic_dielectric_constant": 4.06, "static_dielectric_constant": 18.8, "mean_born_charges_e": {"Ga": 3.01, "O": -2.06, "W": 5.7, "Zn": 2.19}}, "run_times": ["r²SCAN+rVV10 relaxation, perturbation theory with a field and Allen–Feldman sums in our DFT code (102 atoms): 566 s on 16 vCPUs (AMD EPYC)."]}